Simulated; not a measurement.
{"material": "RuAl(110) on B-ended ScB₂(11−21) (aluminium diboride structure)", "family": "metal films on borides", "design": {"metal": "RuAl(110)", "substrate": "ScB2(11-21):B"}, "interface": "RuAl(110) on B-ended ScB₂(11−21) (aluminium diboride structure)", "metal_structure": "caesium chloride", "model": "A clean film on a clean face, at 0 K. It is strained to a common cell with at least six of its atoms to a layer, and never to a smaller one or a multiple of that, even where the two lattices match, so it usually meets the face at many different sites. The work of adhesion is the work to part them, or twice the metal's surface energy if that is less. The contact angle follows from it by the Young–Dupré equation.", "method": "r²SCAN+rVV10 with PAW at 450 eV, in the DFT code. The learned potential PET-MAD searched for the face's reconstruction and the film's placing, and DFT relaxed the lowest that it found, with the ceramic's lower half held and the film's outer layers rigid. There is no dipole correction. Each material's crystal and surface energy, and an insulator's band edges, were calculated once beforehand, and aren't among this design's timed runs.", "check_against_measurements": {"summary": "The work of adhesion was compared with published wetting, mostly read at second hand (Samsonov 1973, Passerone 2006 and 2007, and others). Nearly all is of liquid drops, whose works were divided by 0.78, the median ratio of the liquids' measured tensions to the calculated surface energies. On 18 pairs, changes were 1.21 J/m² off, against 1.36 for predicting none. All 18 were calculated to wet fully, though 13 were measured at over 90°, perhaps on oxidised faces. Each value is then twice the metal's surface energy, whatever the substrate. With one disputed pair, Cu on TiB₂, the method is no better than predicting no change. The height is unchecked. Those pairs are all on TiB₂, ZrB₂ and HfB₂, so the other borides are unchecked, as are films of Sb, Bi and compounds.", "properties": {"work of adhesion": {"bar": "missed, with an error in a change of 1.21 J/m² where at most 0.45 was allowed, and 55% of signs right where 80% were needed", "least_change_taken_as_resolved": "1.3 J/m²"}}}, "warnings": ["This face's ending names its highest atoms, or an ionic crystal's highest cation, which needn't make up its whole outer plane.", "The film is perfectly ordered, and none of its elements is let gather at a face. Its contact angle is only formal."], "work_of_adhesion_J_per_m2": 4.2, "work_to_part_J_per_m2": 4.2, "work_to_part_before_sides_relax_J_per_m2": 5.17, "work_to_part_by_PET_MAD_J_per_m2": 3.92, "given_back_as_sides_relax_J_per_m2": {"film": 0.13, "ceramic": 0.85}, "contact_angle_degrees": 56, "metal_surface_energy_J_per_m2": 2.7, "ceramic_surface_energy_mean_of_both_faces_J_per_m2": 3.21, "first_layer_above_highest_ceramic_atom_angstrom": 1.64, "first_layer_to_nearest_ceramic_atom": {"Al–B": {"least_angstrom": 2.28, "mean_angstrom": 2.37, "film_atoms": 5, "film_atoms_near_the_least": 5, "near_means_within_angstrom": 0.35}, "Al–Sc": {"least_angstrom": 2.78, "mean_angstrom": 3.01, "film_atoms": 5, "film_atoms_near_the_least": 3, "near_means_within_angstrom": 0.35}, "Ru–B": {"least_angstrom": 1.95, "mean_angstrom": 2.12, "film_atoms": 5, "film_atoms_near_the_least": 4, "near_means_within_angstrom": 0.35}, "Ru–Sc": {"least_angstrom": 2.66, "mean_angstrom": 2.94, "film_atoms": 5, "film_atoms_near_the_least": 4, "near_means_within_angstrom": 0.35}}, "in_the_top_angstrom_of_a_cell_of_the_bare_face": "2 B and 1 Sc", "area_angstrom2": 62.8, "film_principal_strains": [0.0672, -0.0605], "angle_as_laid_between_film_shortest_in_plane_bond_and_face_shortest_repeat_degrees": 10.0, "k_mesh": [5, 2, 1], "crystals": ["ScB₂ is indexed in P6/mmm, with a = 3.139 Å, c = 3.518 Å, as DFT relaxed it. It started from the Crystallography Open Database's entry 1510831, which PET-MAD relaxed first.", "RuAl is indexed in Pm-3m, with a = 2.977 Å, as DFT relaxed it. It started from the Crystallography Open Database's entry 1527371, which PET-MAD relaxed first."], "structure_relaxed_by_PET_MAD": {"cell_angstrom": [[3.136, 4.443, 0.0], [-11.009, 4.443, 0.0], [0.0, 0.0, 26.954]], "elements": ["B", "B", "B", "B", "B", "B", "Sc", "Sc", "Sc", "B", "B", "B", "B", "B", "B", "Sc", "Sc", "Sc", "B", "B", "B", "B", "B", "B", "Sc", "Sc", "Sc", "B", "B", "B", "B", "B", "B", "Sc", "Sc", "Sc", "B", "B", "B", "B", "B", "B", "Sc", "Sc", "Sc", "B", "B", "B", "B", "B", "B", "Sc", "Sc", "Sc", "Al", "Al", "Al", "Al", "Al", "Ru", "Ru", "Ru", "Ru", "Ru", "Al", "Al", "Al", "Al", "Al", "Ru", "Ru", "Ru", "Ru", "Ru", "Al", "Al", "Al", "Al", "Al", "Ru", "Ru", "Ru", "Ru", "Ru", "Al", "Al", "Al", "Al", "Al", "Ru", "Ru", "Ru", "Ru", "Ru"], "positions_angstrom": [[-2.751, 3.984, 13.195], [-7.417, 4.12, 13.355], [1.816, 4.269, 13.341], [-1.504, 5.626, 13.39], [-6.567, 5.648, 13.385], [-0.244, 1.249, 13.232], [-5.177, 3.696, 12.65], [-6.798, 8.181, 12.699], [-0.474, 3.658, 12.575], [-3.932, 1.652, 11.898], [-5.548, 6.134, 11.93], [0.749, 1.682, 11.881], [-2.872, 3.129, 11.819], [-7.576, 3.092, 11.956], [1.806, 3.153, 11.915], [-1.587, 1.114, 11.213], [-3.136, 5.554, 11.276], [-7.875, 5.557, 11.304], [-1.838, 3.517, 10.44], [-6.553, 3.504, 10.509], [-8.131, 7.951, 10.512], [-0.796, 4.991, 10.467], [-5.518, 5.001, 10.522], [-10.222, 4.994, 10.496], [-4.208, 2.965, 9.759], [-5.78, 7.414, 9.787], [0.524, 2.963, 9.751], [0.244, 5.374, 9.064], [-4.471, 5.374, 9.064], [-9.186, 5.374, 9.064], [-1.847, 2.413, 9.064], [-3.426, 6.855, 9.064], [-8.141, 6.855, 9.064], [-0.516, 0.364, 8.363], [-2.096, 4.807, 8.363], [-6.81, 4.807, 8.363], [-5.509, 2.782, 7.606], [-7.089, 7.225, 7.606], [-0.794, 2.782, 7.606], [-4.467, 4.26, 7.607], [-9.182, 4.26, 7.607], [0.248, 4.26, 7.607], [-3.152, 2.225, 6.86], [-4.732, 6.668, 6.86], [1.563, 2.225, 6.86], [1.367, 4.654, 6.289], [-3.348, 4.654, 6.289], [-8.063, 4.654, 6.289], [-0.79, 1.596, 6.289], [-2.37, 6.038, 6.289], [-7.085, 6.038, 6.289], [-5.724, 4.04, 5.5], [-7.304, 8.483, 5.5], [-1.009, 4.04, 5.5], [-1.134, 7.019, 15.166], [1.7, 7.013, 15.115], [-4.01, 6.97, 15.069], [-3.674, 11.465, 15.234], [-6.492, 11.471, 14.996], [0.41, 9.235, 14.954], [0.159, 4.809, 14.92], [-2.469, 9.187, 15.09], [-5.229, 9.287, 15.026], [-8.037, 9.253, 15.116], [-0.991, 9.258, 17.227], [1.853, 9.275, 17.189], [-3.833, 9.279, 17.218], [-6.64, 9.26, 17.257], [-9.482, 9.29, 17.219], [0.283, 7.059, 17.213], [-7.886, 11.507, 17.204], [-2.576, 7.036, 17.23], [-5.371, 7.048, 17.24], [-5.109, 11.491, 17.241], [-1.142, 7.056, 19.349], [1.686, 7.056, 19.349], [-3.971, 7.056, 19.349], [-3.665, 11.499, 19.349], [-6.494, 11.499, 19.349], [0.425, 9.277, 19.349], [0.119, 4.835, 19.349], [-2.404, 9.277, 19.349], [-5.233, 9.277, 19.349], [-8.062, 9.277, 19.349], [-0.989, 9.277, 21.454], [1.84, 9.277, 21.454], [-3.818, 9.277, 21.454], [-6.647, 9.277, 21.454], [-9.476, 9.277, 21.454], [0.272, 7.056, 21.454], [-7.908, 11.499, 21.454], [-2.557, 7.056, 21.454], [-5.386, 7.056, 21.454], [-5.079, 11.499, 21.454]]}, "structure_relaxed_by_DFT": {"cell_angstrom": [[3.136, 4.443, 0.0], [-11.009, 4.443, 0.0], [0.0, 0.0, 26.954]], "elements": ["B", "B", "B", "B", "B", "B", "Sc", "Sc", "Sc", "B", "B", "B", "B", "B", "B", "Sc", "Sc", "Sc", "B", "B", "B", "B", "B", "B", "Sc", "Sc", "Sc", "B", "B", "B", "B", "B", "B", "Sc", "Sc", "Sc", "B", "B", "B", "B", "B", "B", "Sc", "Sc", "Sc", "B", "B", "B", "B", "B", "B", "Sc", "Sc", "Sc", "Al", "Al", "Al", "Al", "Al", "Ru", "Ru", "Ru", "Ru", "Ru", "Al", "Al", "Al", "Al", "Al", "Ru", "Ru", "Ru", "Ru", "Ru", "Al", "Al", "Al", "Al", "Al", "Ru", "Ru", "Ru", "Ru", "Ru", "Al", "Al", "Al", "Al", "Al", "Ru", "Ru", "Ru", "Ru", "Ru"], "positions_angstrom": [[-2.657, 4.057, 13.177], [-7.441, 4.103, 13.294], [1.826, 4.254, 13.309], [-1.569, 5.574, 13.36], [-6.548, 5.61, 13.399], [-0.286, 1.236, 13.208], [-5.16, 3.701, 12.667], [-6.811, 8.175, 12.692], [-0.452, 3.659, 12.547], [-3.947, 1.671, 11.886], [-5.566, 6.124, 11.917], [0.728, 1.684, 11.852], [-2.874, 3.135, 11.821], [-7.596, 3.101, 11.918], [1.797, 3.156, 11.887], [-1.601, 1.117, 11.226], [-3.135, 5.562, 11.278], [-7.871, 5.553, 11.31], [-1.839, 3.52, 10.439], [-6.554, 3.508, 10.495], [-8.129, 7.949, 10.502], [-0.8, 5.0, 10.459], [-5.524, 4.996, 10.51], [-10.224, 4.993, 10.493], [-4.198, 2.967, 9.774], [-5.776, 7.412, 9.793], [0.529, 2.962, 9.756], [0.244, 5.374, 9.064], [-4.471, 5.374, 9.064], [-9.186, 5.374, 9.064], [-1.847, 2.413, 9.064], [-3.426, 6.855, 9.064], [-8.141, 6.855, 9.064], [-0.516, 0.364, 8.363], [-2.096, 4.807, 8.363], [-6.81, 4.807, 8.363], [-5.509, 2.782, 7.606], [-7.089, 7.225, 7.606], [-0.794, 2.782, 7.606], [-4.467, 4.26, 7.607], [-9.182, 4.26, 7.607], [0.248, 4.26, 7.607], [-3.152, 2.225, 6.86], [-4.732, 6.668, 6.86], [1.563, 2.225, 6.86], [1.367, 4.654, 6.289], [-3.348, 4.654, 6.289], [-8.063, 4.654, 6.289], [-0.79, 1.596, 6.289], [-2.37, 6.038, 6.289], [-7.085, 6.038, 6.289], [-5.724, 4.04, 5.5], [-7.304, 8.483, 5.5], [-1.009, 4.04, 5.5], [-1.164, 6.922, 15.149], [1.691, 7.013, 15.062], [-3.97, 7.034, 15.034], [-3.664, 11.434, 15.212], [-6.472, 11.459, 14.925], [0.321, 9.204, 14.991], [0.157, 4.774, 14.883], [-2.37, 9.192, 15.104], [-5.214, 9.276, 14.961], [-8.024, 9.252, 15.112], [-0.983, 9.266, 17.261], [1.851, 9.27, 17.154], [-3.828, 9.297, 17.169], [-6.623, 9.246, 17.226], [-9.499, 9.283, 17.185], [0.287, 7.064, 17.164], [-7.883, 11.482, 17.136], [-2.576, 7.055, 17.188], [-5.351, 7.06, 17.186], [-5.116, 11.5, 17.186], [-1.138, 7.051, 19.29], [1.691, 7.051, 19.29], [-3.966, 7.051, 19.29], [-3.66, 11.493, 19.29], [-6.489, 11.493, 19.29], [0.43, 9.272, 19.29], [0.124, 4.829, 19.29], [-2.399, 9.272, 19.29], [-5.228, 9.272, 19.29], [-8.057, 9.272, 19.29], [-0.984, 9.272, 21.395], [1.845, 9.272, 21.395], [-3.813, 9.272, 21.395], [-6.642, 9.272, 21.395], [-9.471, 9.272, 21.395], [0.277, 7.051, 21.395], [-7.903, 11.493, 21.395], [-2.552, 7.051, 21.395], [-5.381, 7.051, 21.395], [-5.074, 11.493, 21.395]]}, "notes_on_the_results": {"warnings": ["The ceramic's top, from which the height is taken, is at its highest B, and 0.30 Å above the bare face's. Of the atoms in its outer 1 Å, 5 of 6 B have risen by 0.11 to 0.31 Å and 2 of 3 Sc have sunk by 0.10 to 0.22 Å. The rest have kept their heights within 0.1 Å."]}, "run_times": ["search of a film's placings with PET-MAD (94 atoms): 49 s on 16 vCPUs (AMD EPYC).", "r²SCAN+rVV10 relaxation of a slab, 5 runs (40 to 94 atoms): 42 to 229 s each on 16 vCPUs (AMD EPYC, Intel Xeon)."]}